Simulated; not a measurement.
{"formula": "Tm2MgSe4", "space_group": "Fd-3m", "property": "surface energy and band edges", "of": {"face": "(1 0 0)", "terminations": ["half a plane of Mg, with Tm2Se4 at 1.43 Å beneath it as cut", "half a plane of Mg, with Tm2Se4 at 1.43 Å beneath it as cut"]}, "method": {"name": "r²SCAN+rVV10 on a slab, with HSE06 for the band edges that are marked so", "program": "our DFT code", "known_error": "In our tests on ten faces, ionisation energies were on average 0.4 eV off in HSE06 and 0.8 in r²SCAN, and up to 1.1 and 1.7 too low (MgO), and seven faces' affinities 0.3 and 0.4 eV off on average, and up to 0.9 and 1.2; the surface energy is untested."}, "notes": ["The cut leaves half of one plane on each side, and a face that ends in a whole plane can have very different values.", "The cut breaks 6.1 Tm–Se (2.81 Å) and 3.1 Mg–Se (2.58 Å) bonds per nm², for the two new faces together.", "The slab's two sides end in the same planes, but their atoms may lie differently, so its energy and stress are their means, and any pair of numbers has one for each.", "The band edges leave out the 4f levels of Tm, which may really lie in the gap and set the ionisation energy or the affinity.", "The slab is bare and stoichiometric. A learned potential (PET-OMat) chose its cut and starting positions, from which r²SCAN+rVV10 relaxed it, with its middle held. A reconstruction may have been missed.", "The remaining notes are on the crystal's structure and ground state.", "Tm is calculated as trivalent, with its 4f electrons held in the core, so their moment and levels are left out. Its PAW file is pslibrary's, regenerated with an added f projector that was set by agreement with VASP.", "Tm's empty 4f level may really lie below the conduction band, and narrow the gap.", "The gap in r²SCAN+rVV10 is typically 20 to 30% too narrow, by our tests."], "caution": "Some of these results are doubtful; see the notes after them.", "structure": {"origin_choice": 2, "cell": {"a": 11.449}, "sites": [["Tm", "16c", 0, 0, 0], ["Mg", "8b", 0.375, 0.375, 0.375], ["Se", "32e", 0.2449, 0.2449, 0.2449]], "relaxed_in": "r²SCAN+rVV10", "starting_structure": "a calculated one from the Materials Project", "slab": {"atoms": 84, "thickness_A": 17.2, "surface_cell": {"a": 8.1, "b": 16.19, "gamma": 90.0}}}, "values": {"mean_surface_energy_J_per_m2": 0.66, "ionisation_energy_eV": [5.7, 5.72], "electron_affinity_eV": [3.86, 3.87], "ionisation_energy_hse06_eV": [5.95, 5.96], "electron_affinity_hse06_eV": [3.72, 3.73], "mean_tensile_surface_stress_averaged_over_directions_N_per_m": 1.4, "outer_atoms_move_out_from_slab_middle_A": [{"Mg": -1.77}, {"Mg": -1.79}]}, "ground_state": {"method": "r²SCAN+rVV10", "program": "our DFT code", "energy_above_hull_meV_per_atom": 1, "magnetic_order_without_4f_moments": "none"}, "notes_on_the_results": {"notes": ["Relaxing forms new Mg–Se bonds of 2.58 Å in place of severed ones.", "It moves Mg atoms by up to 2.8 Å, so the values are of a face that has rearranged, and may no longer end as it was cut.", "The remaining notes are on the crystal's structure and ground state.", "Learned potentials relaxed some other structures of this formula and put them higher, and DFT didn't calculate them, so one may still be lower."]}, "run_times": {"this_property": ["The learned potential PET-OMat, first guess at the structure, which DFT may not use (14 atoms): 7 s on 4 vCPUs (Intel Xeon).", "The learned potential PET-OMat, screening and relaxations of candidate slabs, 3 runs (at most 128 atoms): from 66 s (1 face) to 3.9 min (8 faces) on 16 vCPUs (AMD EPYC), summing to 6.5 min.", "Our DFT code, r²SCAN+rVV10 single point, 17 runs: from 16 s (42 atoms, 4 k-points, cell with vacuum) to 9.2 min (70 atoms, 35 k-points, cell with vacuum) on 16 vCPUs (Intel Xeon), summing to 42 min.", "Our DFT code, r²SCAN+rVV10 single point, 3 runs: from 13 s (14 atoms, 36 k-points) to 59 s (28 atoms, 24 k-points) on 4 vCPUs (Intel Xeon), summing to 1.9 min.", "Our DFT code, r²SCAN+rVV10 relaxation in a fixed cell, 6 runs (cell with vacuum): from 37 s (42 atoms, 4 k-points, 6 steps) to 3.9 min (84 atoms, 4 k-points, 9 steps) on 16 vCPUs (Intel Xeon), summing to 11 min.", "Our DFT code, r²SCAN+rVV10 single point with band energies, 3 runs (6 k-points, cell with vacuum): from 2.1 min (70 atoms, bands at 14 k-points) to 6.4 min (84 atoms, bands at 17 k-points) on 16 vCPUs (Intel Xeon), summing to 12 min.", "Our DFT code, r²SCAN+rVV10 single point with band energies (14 atoms, 3×3×3 k-mesh, bands at 1 k-point): 8 s on 4 vCPUs (Intel Xeon).", "Our DFT code, HSE06 single point, 3 runs: from 20 s (14 atoms, 3×3×3 k-mesh) to 1.8 h (42 atoms, 4 k-points, cell with vacuum) on 16 vCPUs (Intel Xeon), summing to 2.8 h.", "Our DFT code, HSE06 single point (56 atoms, 2 k-points, cell with vacuum): 28 min on 32 vCPUs (Intel Xeon).", "Together these used 78 vCPU-hours.", "These runs were for 5 cuts of its faces together."]}}